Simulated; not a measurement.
{"formula": "Cs5NaBi2", "space_group": "P6_3/mmc", "property": "relaxed structure and formation energy", "method": {"name": "r²SCAN+rVV10", "program": "dft"}, "notes": ["The hull is built from a list of measured and predicted phases of these elements, in the same method. Most of those were relaxed by a learned potential and then loosely by DFT, which in a few left the potential's cell as it was.", "Without spin–orbit coupling, which lowers free atoms of Tl, Pb, Bi and Po, the cohesive energy is too high.", "A label such as Cs1 counts that element's sites, in the structure's order.", "The formation energy is relative to bcc Cs, bcc Na and rhombohedral Bi.", "Our list of phases has no other structure of this formula, so none was compared.", "Without spin–orbit coupling, the gap in r²SCAN+rVV10 of a compound of Pb, Bi or Po can be far wider than the real one, as it is in PbTe and Bi₂Te₃.", "With spin–orbit coupling a gap in r²SCAN+rVV10 is usually too narrow, so it needn't be nearer the real one than the gap without."], "caution": "Some of these results are doubtful; see the notes after them.", "structure": {"cell": {"a": 6.72, "c": 22.592}, "sites": [["Cs", "2c", "1/3", "2/3", 0.25], ["Cs", "4e", 0, 0, 0.1267], ["Cs", "4f", "1/3", "2/3", 0.0538], ["Na", "2d", "1/3", "2/3", 0.75], ["Bi", "4f", "1/3", "2/3", 0.6188]], "relaxed_in": "r²SCAN+rVV10", "before_relaxation": {"source": "a calculated one from the Alexandria database", "space_group": "P6_3/mmc", "cell": {"a": 6.85, "c": 23.276}, "sites": [["Cs", "2c", "1/3", "2/3", 0.25], ["Cs", "4e", 0, 0, 0.1325], ["Cs", "4f", "1/3", "2/3", 0.0514], ["Na", "2d", "1/3", "2/3", 0.75], ["Bi", "4f", "1/3", "2/3", 0.6196]]}}, "values": {"formation_energy_eV_per_atom": -0.486, "energy_above_hull_meV_per_atom": 48, "cohesive_energy_eV_per_atom": 1.75, "band_gap_eV": 0.2, "gap_is_direct": false, "least_direct_gap_eV": 0.48, "density_g_per_cm3": 4.16, "volume_Å3_per_atom": 55.22, "magnetic_order": "none", "formation_energy_with_spin_orbit_eV_per_atom": -0.489, "band_gap_with_spin_orbit_eV": 0.0, "states_at_fermi_level_with_spin_orbit_per_eV_per_atom": null, "dimensions_of_bonding": 3, "is_polar": false, "nearest_neighbours_Å": {"Na–Bi": 2.96, "Cs–Bi": 3.88, "Cs–Na": 3.88}, "neighbours": {"Cs1": "3 Na at 3.88 Å and 8 Cs (2 at 4.43 and 6 at 4.78 Å)", "Cs2": "3 Bi at 3.88 Å, 6 Cs (3 at 4.21 and 3 at 4.78 Å) and 3 Na at 4.78 Å", "Cs3": "4 Bi (1 at 3.90 and 3 at 4.15 Å) and 7 Cs (3 at 4.21, 1 at 4.43 and 3 at 4.58 Å)", "Na": "2 Bi at 2.96 Å (180° apart) and 3 Cs at 3.88 Å", "Bi": "1 Na at 2.96 Å and 7 Cs (3 at 3.88, 1 at 3.90 and 3 at 4.15 Å) [3 more Cs at 4.88 Å]"}, "lowest_mixture_of_other_formulas": [{"formula": "Cs3Bi", "space_group": "Fm-3m", "share_of_atoms": 0.5, "formation_energy_eV_per_atom": -0.538, "structure_is_from": "the Materials Project"}, {"formula": "Cs2NaBi", "space_group": "P6_3/mmc", "share_of_atoms": 0.5, "formation_energy_eV_per_atom": -0.53, "structure_is_from": "OQMD"}], "energy_above_that_mixture_meV_per_atom": 48}, "notes_on_the_results": {"notes": ["A learned potential took the relaxation's first steps, and DFT finished it. Its relaxation looked for no distortion of lower symmetry, except any that an order of spins or orbitals brings. A separate calculation of its harmonic phonons, in the same method, gave an imaginary mode. That may mean that the crystal would distort at 0 K. These values are for the structure as given.", "The values with spin–orbit coupling rest on a further run, with no atom moved. All the others leave it out. Its states at the Fermi level have no value with spin–orbit coupling, since the mesh of k-points doesn't resolve so few.", "With a gap as narrow as this crystal's, r²SCAN+rVV10 can put the wrong valley lowest, as it does in Ge.", "The relaxed crystal is itself among the listed phases, one from Alexandria.", "No moments survive from a start with parallel spins.", "The band gap is indirect, from M to Γ. The least direct gap lies at Γ.", "With spin–orbit coupling it has no gap, as the valence and conduction bands overlap by at least 0.05 eV."], "on_the_method": {"known_error": "On compounds with a large volume per atom in our tests, it missed measured formation enthalpies by 0.06 eV per atom and volumes by 1.7% on average. Its competing phases and elements may have used any of our builds. Put on one zero, their energies agreed within 0.13 meV per atom in nine of ten, but about one magnetic run in fifty ended in another state."}}, "run_times": {"relaxation_and_ground_state": ["The learned potential PET-MAD, first guess at the structure, which DFT may not use (16 atoms): 8 s on 4 vCPUs (AMD EPYC).", "r²SCAN+rVV10 single point, 3 runs (16 atoms): from 8 s (32 k-points, light settings) to 12 s (16 k-points, spin-polarised) on 4 vCPUs (AMD EPYC), summing to 28 s.", "r²SCAN+rVV10 single point (16 atoms, 32 k-points, spin-polarised, light settings): 6 s on 16 vCPUs (AMD EPYC).", "r²SCAN+rVV10 relaxation, 2 runs (16 atoms): 9 s (72 k-points, 2 steps) and 12 s (50 k-points, 6 steps) on 16 vCPUs (AMD EPYC).", "r²SCAN+rVV10 single point with band energies, 2 runs (16 atoms, 50 k-points): 11 s (bands at 38 k-points) and 12 s (bands at 16 k-points) on 16 vCPUs.", "r²SCAN+rVV10+SOC single point with band energies (16 atoms, 32 k-points, bands at 8 k-points): 14 s on 16 vCPUs (AMD EPYC).", "r²SCAN+rVV10+SOC single point with density of states (16 atoms, 50 k-points, 400-point k-mesh for the density of states): 54 s on 16 vCPUs (Intel Xeon).", "Together these used 34 vCPU-minutes."]}}